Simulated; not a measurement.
{"formula": "Ag4HgCl7", "space_group": "P-1", "property": "relaxed structure and formation energy", "method": {"name": "r²SCAN+rVV10", "program": "dft"}, "notes": ["The values with spin–orbit coupling rest on a further run, with no atom moved. All the others leave it out.", "The hull is built from a list of measured and predicted phases of these elements, in the same method. Most of those were relaxed by a learned potential and then loosely by DFT, which in a few left the potential's cell as it was.", "In our tests the cohesive energies of 22 transition metals missed by 0.4 eV per atom on average, and a compound carries its elements' errors in proportion.", "The states at the Fermi level are averaged over about 0.1 eV.", "A label such as Ag1 counts that element's sites, in the structure's order.", "The formation energy is relative to fcc Ag, solid Hg and Cl₂ molecules.", "Our list of phases has no other structure of this formula, so none was compared.", "By the formula's charges, there are holes on its Ag, its Hg or its anions, which r²SCAN+rVV10 may spread too far. So the real crystal may have moments or a gap, as most other salts with such holes do in our calculations."], "values": {"formation_energy_eV_per_atom": -0.7, "energy_above_hull_meV_per_atom": 9, "cohesive_energy_eV_per_atom": 2.58, "band_gap_eV": 0.0, "states_at_fermi_level_per_eV_per_atom": 0.36, "unenhanced_sommerfeld_coefficient_mJ_per_K2_per_mol_of_atoms": 0.86, "density_g_per_cm3": 5.33, "volume_Å3_per_atom": 22.85, "magnetic_order": "none", "formation_energy_with_spin_orbit_eV_per_atom": -0.696, "band_gap_with_spin_orbit_eV": 0.0, "states_at_fermi_level_with_spin_orbit_per_eV_per_atom": 0.37, "dimensions_of_bonding": 3, "is_polar": false, "nearest_neighbours_Å": {"Hg–Cl": 2.36, "Ag–Cl": 2.56}, "neighbours": {"Ag1 and Ag2": "6 Cl at 2.56 to 3.03 Å [AgCl₆ octahedron, uneven bonds, angles 82 to 110°]", "Hg": "6 Cl (2 at 2.36, 2 at 2.97 and 2 at 3.02 Å, the nearest two 180° apart)", "Cl1": "6 Ag (2 at 2.65, 2 at 2.70 and 2 at 3.03 Å)", "Cl2": "3 Ag (1 at 2.56, 1 at 2.58 and 1 at 2.69 Å) and 1 Hg at 3.02 Å", "Cl3": "5 Ag at 2.62 to 2.87 Å", "Cl4": "2 Hg at 2.36 and 2.97 Å and 1 Ag at 2.76 Å"}, "shortest_distances_of_other_pairs_Å": {"Ag–Ag": 3.7, "Hg–Hg": 3.79}, "lowest_mixture_of_other_formulas": [{"formula": "Ag5Cl6", "space_group": "C2/m", "share_of_atoms": 0.458, "formation_energy_eV_per_atom": -0.666, "structure_is_from": "Alexandria"}, {"formula": "Ag3Cl4", "space_group": "P-1", "share_of_atoms": 0.292, "formation_energy_eV_per_atom": -0.66, "structure_is_by_analogy": true}, {"formula": "HgCl2", "space_group": "Pnma", "share_of_atoms": 0.25, "formation_energy_eV_per_atom": -0.845, "structure_is_from": "the Materials Project"}], "energy_above_that_mixture_meV_per_atom": 9}, "structure": {"cell": {"a": 3.79, "b": 6.516, "c": 11.859, "alpha": 77.38, "beta": 88.82, "gamma": 73.8}, "sites": [["Ag", "2i", 0.1465, 0.205, 0.5827], ["Ag", "2i", 0.4018, 0.6198, 0.7342], ["Hg", "1a", 0, 0, 0], ["Cl", "1h", 0.5, 0.5, 0.5], ["Cl", "2i", 0.0304, 0.3374, 0.783], ["Cl", "2i", 0.2092, 0.0936, 0.3604], ["Cl", "2i", 0.5039, 0.7651, 0.9294]], "relaxed_in": "r²SCAN+rVV10", "before_relaxation": {"source": "a calculated one from the Alexandria database", "space_group": "P-1", "cell": {"a": 3.863, "b": 6.648, "c": 12.558, "alpha": 76.53, "beta": 88.67, "gamma": 74.43}, "sites": [["Ag", "2i", 0.1394, 0.2144, 0.5892], ["Ag", "2i", 0.397, 0.6368, 0.7273], ["Hg", "1a", 0, 0, 0], ["Cl", "1h", 0.5, 0.5, 0.5], ["Cl", "2i", 0.0164, 0.3654, 0.7766], ["Cl", "2i", 0.2176, 0.0798, 0.3622], ["Cl", "2i", 0.4759, 0.7785, 0.9253]]}}, "notes_on_the_results": {"notes": ["DFT reaches this structure both by itself and after a learned potential has taken the relaxation's first steps. No distortion of lower symmetry was looked for, except any that an order of spins or orbitals brings, so the crystal may be unstable against one.", "Through its 6 Cl, Ag1 shares edges with 10 Ag, and corners with 4 Ag (Ag–Cl–Ag 170 to 180°) and 1 Hg. Through its 6 Cl, Ag2 shares edges with 7 Ag, and corners with 3 Ag (Ag–Cl–Ag 170 to 180°) and 4 Hg. Through its 6 Cl, Hg shares edges with 2 Hg, and corners with 10 Ag.", "The relaxed crystal is itself among the listed phases, one from Alexandria.", "No lower state came from starting with parallel or opposed spins. The first, coarse run had moments, which died in the relaxation.", "Its Fermi level lies about 0.3 eV below a gap of about 1.9 eV, with 1 hole between them for every 12 atoms."], "on_the_method": {"known_error": "On compounds with a large volume per atom in our tests, it missed measured formation enthalpies by 0.06 eV per atom and volumes by 1.7% on average. Its competing phases and elements may have used any of our builds. Put on one zero, their energies agreed within 0.13 meV per atom in nine of ten, but about one magnetic run in fifty ended in another state."}}, "run_times": {"relaxation_and_ground_state": ["The learned potential PET-MAD, first guess at the structure, which DFT may not use (12 atoms): 11 s on 4 vCPUs (AMD EPYC).", "r²SCAN+rVV10 single point, 11 runs: from 5 s (12 atoms, 120 k-points, light settings) to 25 s (12 atoms, 120 k-points, spin-polarised, light settings) on 16 vCPUs (AMD EPYC), summing to 2.6 min.", "r²SCAN+rVV10 relaxation, 3 runs (12 atoms): from 11 s (56 k-points, 6 steps) to 60 s (160 k-points, spin-polarised, 8 steps) on 16 vCPUs (AMD EPYC), summing to 2.0 min.", "r²SCAN+rVV10 single point with band energies (12 atoms, 192 k-points, bands at 474 k-points): 23 s on 16 vCPUs (AMD EPYC).", "r²SCAN+rVV10 single point with density of states (12 atoms, 96 k-points, 768-point k-mesh for the density of states): 29 s on 16 vCPUs (AMD EPYC).", "r²SCAN+rVV10+SOC single point with density of states (12 atoms, 96 k-points, 768-point k-mesh for the density of states): 80 s on 16 vCPUs (AMD EPYC).", "Together these used 1.8 vCPU-hours."]}}